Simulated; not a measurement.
{"formula": "Y2In2Ga", "space_group": "C2/m", "property": "electric field gradients and quadrupole couplings", "method": {"name": "r²SCAN", "program": "dft", "known_error": "In our tests on 74 crystals, 83 quadrupole couplings of various elements lay typically 10% from the measured ones, and within 25% four times in five, though small ones can be far off."}, "notes": ["The gradients are for atoms at rest. Vzz is the tensor's principal value of largest size. A coupling is the size of eQVzz/h, for the isotope's tabulated quadrupole moment Q (Stone, IAEA, INDC(NDS)-0833, 2021). A site's number counts its element's sites in the structure's order.", "Spin–orbit coupling is left out, which can move the gradients at and beside In. In our tests it moved some heavy elements' by next to nothing, and Bi's in Bi₂Se₃ by over half."], "caution": "Some of these results are doubtful; see the notes after them.", "structure": {"cell": {"a": 11.225, "b": 4.462, "c": 11.002, "beta": 115.31}, "sites": [["Y", "4i", 0.0098, 0, 0.1792], ["Y", "4i", 0.1816, 0, 0.6111], ["In", "4i", 0.3466, 0, 0.9446], ["In", "4i", 0.4571, 0, 0.6074], ["Ga", "4i", 0.2957, 0, 0.1825]], "relaxed_in": "r²SCAN", "starting_structure": "a calculated one from the Alexandria database"}, "values": {"sites": {"Y1": {"Vzz_1e21_V_per_m2": -2.63, "asymmetry": 0.88}, "Y2": {"Vzz_1e21_V_per_m2": -2.8, "asymmetry": 0.13}, "In1": {"Vzz_1e21_V_per_m2": 8.53, "asymmetry": 0.57, "isotope": "115In", "quadrupole_coupling_size_MHz": 159, "highest_NQR_line_MHz": 25.8}, "In2": {"Vzz_1e21_V_per_m2": 8.52, "asymmetry": 1.0, "isotope": "115In", "quadrupole_coupling_size_MHz": 159, "highest_NQR_line_MHz": 24.2}, "Ga": {"Vzz_1e21_V_per_m2": 3.64, "asymmetry": 0.25, "Vzz_axis": "at 27° to its shortest bond (to In)", "isotope": "69Ga", "quadrupole_coupling_size_MHz": 15.1, "highest_NQR_line_MHz": 7.61}}}, "ground_state": {"method": "r²SCAN", "program": "dft", "energy_above_hull_meV_per_atom": 67, "magnetic_order": "none"}, "notes_on_the_results": {"notes": ["By Löwdin's projections, Ga's p orbital along the axis of Vzz holds 0.73 electrons, and the two across it 0.84 each on average. These counts move charge from anions to cations, so they compare only between sites with like neighbours, and to about 0.03 electron. In our tests an imbalance of under 0.2 electron followed the gradient poorly.", "At Y1, Y2, In1 and In2, a coarser mesh of k-points may change the gradient by up to a quarter, or by 0.04 × 10²¹ V/m² where it is small.", "Where the asymmetry is near 1, Vzz's sign and axis say little."]}, "run_times": {"this_property": ["r²SCAN single point with electric field gradients, 2 runs (10 atoms): 24 s (864 k-points) and 36 s (1,620 k-points) on 16 vCPUs (AMD EPYC).", "r²SCAN single point (10 atoms, 450 k-points): 16 s on 16 vCPUs (AMD EPYC).", "Together these used 20 vCPU-minutes."]}}